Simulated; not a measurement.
{"formula": "Mg6Bi2PN", "space_group": "Fm-3m", "property": "surface energy and band edges", "of": {"face": "(1 1 0)", "termination": "2 Mg, with Mg2Bi2PN at 1.51 Å beneath it as cut"}, "method": {"name": "r²SCAN on a slab, with HSE06 for the band edges that are marked so", "program": "dft", "known_error": "In our tests on ten faces, ionisation energies were on average 0.4 eV off in HSE06 and 0.8 in r²SCAN, and up to 1.1 and 1.7 too low (MgO), and seven faces' affinities 0.3 and 0.4 eV off on average, and up to 0.9 and 1.2; the surface energy is untested."}, "notes": ["The band edges given are the crystal's own.", "The surface stress is rough: in our test on one face of a metal, it went from 0.8 to 1.9 N/m with the mesh and the thickness.", "The cut breaks 19.7 Mg–Bi (3.28 Å) and 6.6 Mg–P (2.50 Å) bonds per nm², for the two new faces together.", "The slab is bare and stoichiometric. A learned potential (PET-OMat) chose its cut and starting positions, from which r²SCAN relaxed it, with its middle held. A reconstruction may have been missed.", "The remaining notes are on the crystal's structure and ground state.", "The ground state's two gaps alone don't show whether spin–orbit coupling has inverted the bands.", "Without spin–orbit coupling, the gap in r²SCAN of a compound of Pb, Bi or Po can be far wider than the real one, as it is in PbTe and Bi₂Te₃.", "With spin–orbit coupling a gap in r²SCAN is usually too narrow, unless the bands are inverted, so it needn't be nearer the real one than the gap without."], "caution": "Some of these results are doubtful; see the notes after them.", "values": {"surface_energy_J_per_m2": 1.0, "ionisation_energy_eV": 3.88, "electron_affinity_eV": 2.96, "ionisation_energy_hse06_eV": 3.98, "electron_affinity_hse06_eV": 3.0, "work_function_eV": 3.58, "gap_at_face_eV": 0.0, "tensile_surface_stress_averaged_over_directions_N_per_m": 0.4, "outer_atoms_move_out_from_slab_middle_A": {"Mg": -0.42}}, "structure": {"cell": {"a": 9.273}, "sites": [["Mg", "24e", 0.27, 0, 0], ["Bi", "8c", 0.25, 0.25, 0.25], ["P", "4a", 0, 0, 0], ["N", "4b", 0.5, 0.5, 0.5]], "relaxed_in": "r²SCAN", "starting_structure": "a calculated one from the Materials Project", "slab": {"atoms": 60, "thickness_A": 19.7, "surface_cell": {"a": 6.56, "b": 9.27, "gamma": 90.0}}}, "ground_state": {"method": "r²SCAN", "program": "dft", "energy_above_hull_meV_per_atom": 35, "magnetic_order": "none"}, "notes_on_the_results": {"notes": ["The face has states of its own at the Fermi level. Moments or a larger reconstruction could open a gap and lower the energy.", "HSE06 was run on a mesh that is coarse for a slab with no gap, so its band edges are less sure.", "The values leave out spin–orbit coupling, which takes the crystal's gap from 0.92 to 0.55 eV, and can move both band edges. If it inverts the bands, the real face may have states that cross the gap."]}, "run_times": {"this_property": ["The learned potential PET-OMat, first guess at the structure, which DFT may not use (10 atoms): 8 s on 4 vCPUs (Intel Xeon).", "The learned potential PET-OMat, screening and relaxations of candidate slabs, 3 runs (at most 128 atoms): from 1.9 min (1 face) to 6.2 min (7 faces) on 16 vCPUs, summing to 10 min.", "r²SCAN single point, 13 runs: from 18 s (40 atoms, 20 k-points, cell with vacuum) to 2.1 min (80 atoms, 45 k-points, cell with vacuum) on 16 vCPUs, summing to 12 min.", "r²SCAN single point, 4 runs (10 atoms): from 8 s (200 k-points) to 2.0 min (1,080 k-points) on 4 vCPUs (AMD EPYC), summing to 2.9 min.", "r²SCAN relaxation in a fixed cell, 9 runs (cell with vacuum): from 30 s (60 atoms, 12 k-points, 7 steps) to 2.5 min (80 atoms, 24 k-points, 8 steps) on 16 vCPUs (AMD EPYC), summing to 9.8 min.", "r²SCAN single point with band energies, 3 runs (cell with vacuum): from 74 s (60 atoms, 54 k-points, bands at 14 k-points) to 7.3 min (100 atoms, 36 k-points, bands at 12 k-points) on 16 vCPUs, summing to 11 min.", "r²SCAN single point with band energies, 2 runs (10 atoms, bands at 1 k-point): 3 s (4×4×4 k-mesh) and 3 s (5×5×5 k-mesh) on 4 vCPUs (AMD EPYC).", "HSE06 single point with band energies (10 atoms, 4×4×4 k-mesh, bands at 1 k-point): 20 s on 16 vCPUs (AMD EPYC).", "HSE06 single point, 3 runs (cell with vacuum): from 3.1 min (40 atoms, 12 k-points) to 7.8 min (60 atoms, 9 k-points) on 16 vCPUs, summing to 15 min.", "Together these used 15 vCPU-hours.", "These runs were for 4 cuts of its faces together."]}}